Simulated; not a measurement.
{"formula": "Y4Se2S", "space_group": "R-3m", "property": "a calculation that gave no result", "of": {"calculation": "magnetocrystalline anisotropy", "settings": {"functional": "r2SCAN", "self-consistent": false}}, "method": {"name": "magnetocrystalline anisotropy, for the crystal as relaxed in r²SCAN+rVV10", "program": "dft"}, "notes": ["The remaining notes are on the crystal's structure and ground state.", "r²SCAN+rVV10 can give a metal moments that are too large, or that the real one lacks, and can choose the wrong order."], "caution": "The crystal's structure or ground state is in some doubt; see the notes after the results.", "structure": {"cell": {"a": 3.899, "c": 39.4}, "sites": [["Y", "6c", 0, 0, 0.1314], ["Y", "6c", 0, 0, 0.2938], ["Se", "6c", 0, 0, 0.418], ["S", "3a", 0, 0, 0]], "relaxed_in": "r²SCAN+rVV10", "starting_structure": "a calculated one from the Alexandria database"}, "ground_state": {"method": "r²SCAN+rVV10", "program": "dft", "energy_above_hull_meV_per_atom": 7, "magnetic_order": "ferromagnetic", "kind_of_order_is_decided_in_this_method": false}, "notes_on_the_results": {"notes": ["The anisotropy is not settled, since the spins' response to spin–orbit coupling could not be solved.", "The remaining notes are on the crystal's structure and ground state.", "The magnetic order is undecided, since the lowest states are too close to rank with confidence."]}, "run_times": {"this_calculation": ["r²SCAN single point with force-theorem magnetic anisotropy, stopped by an error (7 atoms, 256 k-points, spin-polarised): 20 s on 16 vCPUs (AMD EPYC)."]}}